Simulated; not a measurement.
{"material": "Sr₀.₅Pb₀.₅Zr₀.₇₅Hf₀.₂₅O₃/Ba₀.₅Ca₀.₅ZrO₃ on Ba₀.₅Ca₀.₅ZrO₃(001)", "family": "junctions of perovskite oxides", "design": {"substrate": "Ba0.5Ca0.5ZrO3", "face": "001", "first": "Sr0.5Pb0.5Zr0.75Hf0.25O3", "second": "Ba0.5Ca0.5ZrO3"}, "junction": "Sr₀.₅Pb₀.₅Zr₀.₇₅Hf₀.₂₅O₃/Ba₀.₅Ca₀.₅ZrO₃ on Ba₀.₅Ca₀.₅ZrO₃(001)", "structure": "perovskite", "substrate": "Ba₀.₅Ca₀.₅ZrO₃", "face": "(001)", "method": {"program": "dft", "version": "0.2.0 for most permittivities and relaxations of superlattices", "settings": "PAW at 520 eV. Each layer is relaxed in r²SCAN as a strained bulk crystal. Its band edges are those of a dielectric-dependent hybrid, which is PBE0 with its share of exact exchange set once to the inverse of the layer's electronic permittivity in r²SCAN. r²SCAN adds the shifts from a finer k-mesh and from spin–orbit coupling. The potentials at the atoms of an r²SCAN superlattice line up the two layers, whose middles are held while the interfaces relax, and the barriers are the mean of its two interfaces'."}, "check_against_measurements": {"summary": "The barrier for holes was compared with five measured junctions (Schafranek et al., 2011; Treske et al., 2015; Baniecki et al., 2017; Kim et al., 2019; Hoffmann et al., 2026), which are too few for a verdict. Two of the five are photoemission values that their authors think 0.3 and 0.4 eV too small, and two more junctions were left out since laboratories disagree. Its mean error was 0.58 eV in a value, more than the measured values' mean size of 0.34 eV, and 0.43 eV in a change between two junctions, which beats predicting no change (0.73 eV) only through one of the five. Two barriers calculated as 1.1 eV were measured as 0.16 and 0.30 eV, and one calculated as −0.54 eV as 0.15 eV. HSE06, which hadn't been chosen beforehand, did better on the same five, with 0.37 eV in a value and 0.16 eV in a change. The barrier for electrons did worse than predicting no change, with a mean error of 1.2 eV on six junctions, whose values were derived from valence offsets and gaps, or from tunnelling fits that their authors call underestimates (Kim et al., 2017 and 2019; Cho et al., 2021). Alloys and the gaps are unchecked.", "properties": {"barrier for holes": {"bar": "missed, with too few cases, an error in a change of 0.43 eV, against a bar of 0.35 and 0.73 for predicting no change, and an error in a value of 0.58 eV, against a bar of 0.17", "least_change_taken_as_resolved": "0.75 eV"}}, "failed": {"barrier for electrons": "an error in a change of 0.83 eV, against a bar of 0.13 and 0.27 for predicting no change"}}, "warnings": "An alloy is one small ordered cell, the interfaces are undoped, and the atoms don't vibrate. Whether a layer could be grown, or would relax its strain, separate or take another structure, is untested. Each bulk layer keeps a centre of inversion, so a ferroelectric is calculated unpolarised. The superlattice's free planes can polarise. In five junctions with a titanate, barring their moves in the plane changed the r²SCAN line-up by up to 0.05 eV. Relaxed in the DFT code's r²SCAN, eleven alloys' lattice constants lay from 0.1% below to 0.8% above the interpolated ones, so an alloy's strains can be out by that much. Two B cations in equal amounts are in rock-salt order, whose gap may be far from a random alloy's. The layers share an AO plane at one interface and a BO₂ plane at the other, and the barriers are the mean of the two. Those planes leave no charge even where the cations' valences differ, so any electron gas is left out.", "definitions": "The barrier for electrons is the second layer's conduction edge less the first's, and that for holes is the first's valence edge less the second's. Of the four methods, the last is the result, and the only one that the check against measurements speaks of. The substrate only sets the lattice in the plane. Strain is positive under tension, against a lattice that in an alloy is interpolated linearly between calculated ones.", "barriers_from_the_first_layer_into_the_second_eV": {"r²SCAN": {"electrons": -0.387, "holes": 0.895}, "HSE06": {"electrons": -0.41, "holes": 1.164}, "dielectric-dependent hybrid": {"electrons": -0.315, "holes": 1.288}, "that hybrid with spin–orbit coupling": {"electrons": -0.059, "holes": 1.293}}, "calculated_alignment": "between straddling and staggered, as one barrier is under 0.1 eV", "layers": [{"material": "Sr₀.₅Pb₀.₅Zr₀.₇₅Hf₀.₂₅O₃", "is_an_ordered_model_of_an_alloy": true, "strains_along_the_cell_vectors_in_the_plane_percent": [-0.21, -0.21], "principal_strains_in_the_plane_percent": [-0.21, -0.21], "strain_along_the_growth_percent": 0.13, "mean_bonds_A": {"Zr–O": 2.102, "Hf–O": 2.087}, "mean_B_O_B_angles_degrees": {"in the plane": 156.9, "across the plane": 157.4}, "electronic_permittivity_r2scan": 4.98, "share_of_exact_exchange": 0.201, "orbitals_of_the_edges_r2scan": {"valence": {"O 2p": 0.767, "Pb 6s": 0.225}, "conduction": {"O 2s": 0.008, "O 2p": 0.02, "Zr 4d": 0.776, "Hf 5d": 0.13, "Pb 6p": 0.064}}, "gap_eV": {"r²SCAN": 3.503, "HSE06": 4.251, "dielectric-dependent hybrid": 4.585, "that hybrid with spin–orbit coupling": 4.32}, "structure_before_relaxing_A": {"symbols": ["O", "O", "O", "O", "O", "O", "O", "O", "O", "O", "O", "O", "Zr", "Zr", "Zr", "Hf", "Sr", "Pb", "Sr", "Pb"], "cell": [[5.809, 0.0, 0.0], [0.0, 5.809, 0.0], [0.0, 0.0, 8.242199]], "positions": [[1.307025, 1.597475, -0.206058], [4.211525, 1.307025, 0.206058], [1.597475, 4.501975, -0.206058], [4.501975, 4.211525, 0.206058], [0.290445, 0.0, 2.06055], [2.614055, 2.9045, 2.06055], [1.307025, 1.597475, 4.327158], [4.211525, 1.307025, 3.915041], [1.597475, 4.501975, 4.327158], [4.501975, 4.211525, 3.915041], [-0.290445, 0.0, 6.181649], [3.194945, 2.9045, 6.181649], [0.0, 0.0, 0.0], [2.9045, 2.9045, 0.0], [0.0, 0.0, 4.121099], [2.9045, 2.9045, 4.121099], [2.9045, 0.0, 2.06055], [0.0, 2.9045, 2.06055], [2.9045, 0.0, 6.181649], [0.0, 2.9045, 6.181649]]}, "structure_after_relaxing_A": {"symbols": ["O", "O", "O", "O", "O", "O", "O", "O", "O", "O", "O", "O", "Zr", "Zr", "Zr", "Hf", "Sr", "Pb", "Sr", "Pb"], "cell": [[5.809, 0.0, 0.0], [0.0, 5.809, 0.0], [0.001346, -0.000391, 8.24258]], "positions": [[1.26412, 1.643412, 7.894191], [4.121179, 1.219777, 0.264478], [1.689167, 4.588832, 7.978102], [4.546226, 4.165197, 0.348389], [0.409978, 0.078797, 2.061624], [2.50353, 2.961358, 2.069829], [1.292638, 1.626081, 4.464841], [4.138571, 1.246891, 3.855476], [1.671775, 4.561718, 4.387104], [4.517708, 4.182528, 3.777739], [5.400368, -0.079188, 6.180956], [3.306816, 2.847251, 6.172751], [-0.0, -0.0, -0.0], [2.9045, 2.9045, -0.0], [0.000673, -0.000196, 4.12129], [2.905173, 2.904304, 4.12129], [2.932761, -0.147705, 2.065787], [-0.042365, 2.81777, 2.068115], [2.877585, 0.147313, 6.176793], [0.043711, 2.990839, 6.174465]]}}, {"material": "Ba₀.₅Ca₀.₅ZrO₃", "is_an_ordered_model_of_an_alloy": true, "strains_along_the_cell_vectors_in_the_plane_percent": [0.0, 0.0], "principal_strains_in_the_plane_percent": [0.0, 0.0], "strain_along_the_growth_percent": 0.82, "mean_bonds_A": {"Zr–O": 2.107}, "mean_B_O_B_angles_degrees": {"in the plane": 156.4, "across the plane": 155.7}, "electronic_permittivity_r2scan": 4.39, "share_of_exact_exchange": 0.228, "orbitals_of_the_edges_r2scan": {"valence": {"O 2p": 0.991}, "conduction": {"O 2p": 0.032, "Zr 4d": 0.967}}, "gap_eV": {"r²SCAN": 4.011, "HSE06": 5.005, "dielectric-dependent hybrid": 5.558, "that hybrid with spin–orbit coupling": 5.555}, "structure_before_relaxing_A": {"symbols": ["O", "O", "O", "O", "O", "O", "O", "O", "O", "O", "O", "O", "Zr", "Zr", "Zr", "Zr", "Ba", "Ca", "Ba", "Ca"], "cell": [[5.809, 0.0, 0.0], [0.0, 5.809, 0.0], [0.0, 0.0, 8.215]], "positions": [[1.307025, 1.597475, -0.205379], [4.211525, 1.307025, 0.205379], [1.597475, 4.501975, -0.205379], [4.501975, 4.211525, 0.205379], [0.290444, 0.0, 2.05375], [2.614056, 2.9045, 2.05375], [1.307025, 1.597475, 4.312879], [4.211525, 1.307025, 3.902121], [1.597475, 4.501975, 4.312879], [4.501975, 4.211525, 3.902121], [-0.290444, 0.0, 6.16125], [3.194944, 2.9045, 6.16125], [0.0, 0.0, 0.0], [2.9045, 2.9045, 0.0], [0.0, 0.0, 4.1075], [2.9045, 2.9045, 4.1075], [2.9045, 0.0, 2.05375], [0.0, 2.9045, 2.05375], [2.9045, 0.0, 6.16125], [0.0, 2.9045, 6.16125]]}, "structure_after_relaxing_A": {"symbols": ["O", "O", "O", "O", "O", "O", "O", "O", "O", "O", "O", "O", "Zr", "Zr", "Zr", "Zr", "Ba", "Ca", "Ba", "Ca"], "cell": [[5.809, 0.0, 0.0], [0.0, 5.809, 0.0], [0.0, 0.0, 8.282108]], "positions": [[1.191501, 1.713078, 7.866074], [4.140334, 1.235813, 0.001243], [1.668666, 4.573187, 8.280864], [4.617499, 4.095922, 0.416034], [0.196374, 0.399529, 2.070527], [2.503555, 2.709875, 2.070527], [1.191501, 1.713078, 4.557087], [4.140334, 1.235813, 4.139811], [1.668666, 4.573187, 4.142297], [4.617499, 4.095922, 3.72502], [5.612626, -0.399529, 6.211581], [3.305445, 3.099125, 6.211581], [-0.0, -0.0, 0.0], [2.9045, 2.9045, 0.0], [-0.0, -0.0, 4.141054], [2.9045, 2.9045, 4.141054], [2.968113, -0.064253, 2.070527], [0.088815, 2.814548, 2.070527], [2.840887, 0.064253, 6.211581], [-0.088815, 2.994452, 6.211581]]}}], "superlattice": {"thicknesses_A": {"Ba₀.₅Ca₀.₅ZrO₃": 22.8, "Sr₀.₅Pb₀.₅Zr₀.₇₅Hf₀.₂₅O₃": 26.8}, "atoms_held": [1, 3, 6, 8, 11, 14, 17, 20, 23, 26, 29, 31, 34, 36, 39, 42, 45, 48, 51, 53, 56, 59, 63, 66, 70, 73, 76, 79, 82, 85, 89, 92, 95, 98, 102, 105, 108, 111, 115, 118], "structure_before_relaxing_A": {"symbols": ["O", "O", "O", "O", "O", "O", "O", "O", "O", "O", "O", "O", "O", "O", "O", "O", "O", "O", "O", "O", "O", "O", "O", "O", "O", "O", "O", "O", "O", "O", "O", "O", "O", "Zr", "Zr", "Zr", "Zr", "Zr", "Zr", "Zr", "Zr", "Zr", "Zr", "Zr", "Ba", "Ba", "Ba", "Ca", "Ca", "Ca", "Ba", "Ba", "Ca", "Ca", "Ca", "O", "O", "O", "O", "O", "O", "O", "O", "O", "O", "O", "O", "O", "O", "O", "O", "O", "O", "O", "O", "O", "O", "O", "O", "O", "O", "O", "O", "O", "O", "O", "O", "O", "O", "O", "O", "O", "O", "O", "Zr", "Zr", "Zr", "Zr", "Zr", "Zr", "Zr", "Zr", "Zr", "Zr", "Hf", "Hf", "Hf", "Sr", "Sr", "Sr", "Pb", "Pb", "Pb", "Sr", "Sr", "Sr", "Sr", "Pb", "Pb", "Pb"], "cell": [[5.809, 0.0, 0.0], [0.0, 5.809, 0.0], [0.004374, -0.001271, 49.564182]], "positions": [[1.195875, 1.711807, 49.148148], [1.191501, 1.713078, 7.866074], [1.191501, 1.713078, 16.148182], [4.140334, 1.235813, 8.283351], [4.140334, 1.235813, 16.565459], [1.673041, 4.571916, 49.562938], [1.668666, 4.573187, 8.280864], [1.668666, 4.573187, 16.562972], [4.617499, 4.095922, 8.698142], [4.617499, 4.095922, 16.98025], [0.196374, 0.399529, 2.070527], [0.196374, 0.399529, 10.352635], [0.196374, 0.399529, 18.634743], [2.503555, 2.709875, 2.070527], [2.503555, 2.709875, 10.352635], [2.503555, 2.709875, 18.634743], [1.191501, 1.713078, 4.557087], [1.191501, 1.713078, 12.839195], [1.191501, 1.713078, 21.121303], [4.140334, 1.235813, 4.139811], [4.140334, 1.235813, 12.421919], [4.140334, 1.235813, 20.704027], [1.668666, 4.573187, 4.142297], [1.668666, 4.573187, 12.424405], [1.668666, 4.573187, 20.706513], [4.617499, 4.095922, 3.72502], [4.617499, 4.095922, 12.007128], [4.617499, 4.095922, 20.289236], [5.612626, 5.409471, 6.211581], [5.612626, 5.409471, 14.493689], [3.305445, 3.099125, 6.211581], [3.305445, 3.099125, 14.493689], [3.305445, 3.099125, 22.775797], [0.0, 0.0, 0.0], [5.809, 0.0, 8.282108], [5.809, 0.0, 16.564216], [2.9045, 2.9045, 8.282108], [2.9045, 2.9045, 16.564216], [5.809, 0.0, 4.141054], [5.809, 0.0, 12.423162], [5.809, 0.0, 20.70527], [2.9045, 2.9045, 4.141054], [2.9045, 2.9045, 12.423162], [2.9045, 2.9045, 20.70527], [2.968113, 5.744747, 2.070527], [2.968113, 5.744747, 10.352635], [2.968113, 5.744747, 18.634743], [0.088815, 2.814548, 2.070527], [0.088815, 2.814548, 10.352635], [0.088815, 2.814548, 18.634743], [2.840887, 0.064253, 6.211581], [2.840887, 0.064253, 14.493689], [5.720185, 2.994452, 6.211581], [5.720185, 2.994452, 14.493689], [5.720185, 2.994452, 22.775797], [1.26311, 1.643705, 24.488053], [1.264456, 1.643314, 32.730633], [1.265802, 1.642923, 40.973213], [4.121515, 1.219679, 25.10092], [4.122861, 1.219288, 33.3435], [4.124208, 1.218897, 41.58608], [4.121179, 1.219777, 0.264478], [1.688158, 4.589125, 24.571964], [1.689504, 4.588734, 32.814544], [1.69085, 4.588343, 41.057124], [4.546562, 4.165099, 25.184831], [4.547908, 4.164708, 33.427411], [4.549254, 4.164317, 41.669991], [4.546226, 4.165197, 0.348389], [0.410315, 0.078699, 26.898066], [0.411661, 0.078308, 35.140646], [0.413007, 0.077917, 43.383226], [2.503866, 2.96126, 26.906271], [2.505212, 2.960869, 35.148851], [2.506558, 2.960478, 43.391431], [1.292975, 1.625983, 29.301283], [1.294321, 1.625592, 37.543863], [1.295666, 1.625201, 45.786443], [4.138908, 1.246793, 28.691918], [4.140254, 1.246402, 36.934498], [4.1416, 1.246011, 45.177078], [1.672112, 4.56162, 29.223546], [1.673458, 4.561229, 37.466126], [1.674804, 4.560838, 45.708706], [4.518044, 4.18243, 28.614181], [4.51939, 4.182039, 36.856761], [4.520736, 4.181648, 45.099341], [5.399358, 5.730105, 22.774818], [5.400704, 5.729714, 31.017398], [5.40205, 5.729323, 39.259978], [5.403396, 5.728932, 47.502558], [3.307152, 2.847153, 31.009193], [3.308498, 2.846762, 39.251773], [3.309844, 2.846371, 47.494353], [5.809336, -9.8e-05, 24.836442], [5.810683, -0.000489, 33.079022], [5.812028, -0.00088, 41.321602], [2.904836, 2.904402, 24.836442], [2.906182, 2.904011, 33.079022], [2.907528, 2.90362, 41.321602], [2.9045, 2.9045, 0.0], [5.81001, -0.000294, 28.957732], [5.811356, -0.000685, 37.200312], [5.812702, -0.001076, 45.442892], [2.90551, 2.904206, 28.957732], [2.906856, 2.903815, 37.200312], [2.908202, 2.903424, 45.442892], [2.933098, 5.661197, 26.902229], [2.934444, 5.660806, 35.144809], [2.93579, 5.660415, 43.387389], [5.766972, 2.817672, 26.904557], [5.768318, 2.817281, 35.147137], [5.769664, 2.81689, 43.389717], [2.876576, 0.147606, 22.770655], [2.877922, 0.147215, 31.013235], [2.879267, 0.146824, 39.255815], [2.880614, 0.146433, 47.498395], [0.044048, 2.990741, 31.010907], [0.045394, 2.99035, 39.253487], [0.04674, 2.989959, 47.496067]]}, "structure_after_relaxing_A": {"symbols": ["O", "O", "O", "O", "O", "O", "O", "O", "O", "O", "O", "O", "O", "O", "O", "O", "O", "O", "O", "O", "O", "O", "O", "O", "O", "O", "O", "O", "O", "O", "O", "O", "O", "Zr", "Zr", "Zr", "Zr", "Zr", "Zr", "Zr", "Zr", "Zr", "Zr", "Zr", "Ba", "Ba", "Ba", "Ca", "Ca", "Ca", "Ba", "Ba", "Ca", "Ca", "Ca", "O", "O", "O", "O", "O", "O", "O", "O", "O", "O", "O", "O", "O", "O", "O", "O", "O", "O", "O", "O", "O", "O", "O", "O", "O", "O", "O", "O", "O", "O", "O", "O", "O", "O", "O", "O", "O", "O", "O", "Zr", "Zr", "Zr", "Zr", "Zr", "Zr", "Zr", "Zr", "Zr", "Zr", "Hf", "Hf", "Hf", "Sr", "Sr", "Sr", "Pb", "Pb", "Pb", "Sr", "Sr", "Sr", "Sr", "Pb", "Pb", "Pb"], "cell": [[5.809, 0.0, 0.0], [0.0, 5.809, 0.0], [0.004374, -0.001271, 49.564182]], "positions": [[1.30236, 1.614684, 49.240981], [1.191501, 1.713078, 7.866074], [1.177686, 1.718564, 16.167936], [4.140334, 1.235813, 8.283351], [4.134119, 1.232155, 16.618005], [1.732341, 4.584933, 49.363169], [1.668666, 4.573187, 8.280864], [1.669767, 4.575776, 16.543047], [4.617499, 4.095922, 8.698142], [4.614513, 4.089355, 16.973811], [0.224718, 0.340045, 2.078158], [0.196374, 0.399529, 10.352635], [0.232505, 0.353991, 18.649273], [2.468583, 2.78018, 2.070837], [2.503555, 2.709875, 10.352635], [2.477189, 2.776201, 18.656565], [1.170078, 1.722896, 4.537636], [1.191501, 1.713078, 12.839195], [1.234622, 1.68139, 21.141971], [4.135533, 1.237944, 4.085421], [4.140334, 1.235813, 12.421919], [4.106805, 1.171638, 20.65882], [1.67106, 4.581286, 4.180356], [1.668666, 4.573187, 12.424405], [1.697945, 4.568666, 20.970585], [4.613294, 4.0863, 3.749044], [4.617499, 4.095922, 12.007128], [4.679982, 4.04448, 20.284367], [5.598285, 5.418161, 6.215485], [5.612626, 5.409471, 14.493689], [3.305465, 3.081929, 6.211016], [3.305445, 3.099125, 14.493689], [3.45232, 2.942894, 22.767866], [0.010348, -0.030781, -0.007874], [5.809, -0.0, 8.282108], [5.805799, -0.015499, 16.576067], [2.9045, 2.9045, 8.282108], [2.894155, 2.900961, 16.576545], [5.800192, -0.021381, 4.139183], [5.809, 0.0, 12.423162], [5.821356, 0.020821, 20.745228], [2.890582, 2.903763, 4.140293], [2.9045, 2.9045, 12.423162], [2.957204, 2.903741, 20.741672], [2.946749, 5.730463, 2.046394], [2.968113, 5.744747, 10.352635], [2.956805, 5.715812, 18.670502], [0.066005, 2.741879, 2.148884], [0.088815, 2.814548, 10.352635], [0.073409, 2.777115, 18.595307], [2.841853, 0.070212, 6.208905], [2.840887, 0.064253, 14.493689], [5.717119, 2.998391, 6.216562], [5.720185, 2.994452, 14.493689], [5.857576, 3.137926, 22.716077], [1.202016, 1.686334, 24.329597], [1.264456, 1.643314, 32.730633], [1.264819, 1.643757, 40.967402], [4.057822, 1.165891, 25.009455], [4.122861, 1.219288, 33.3435], [4.122708, 1.21294, 41.579067], [4.153102, 1.208093, 0.062941], [1.635668, 4.549304, 24.513704], [1.689504, 4.588734, 32.814544], [1.694866, 4.588914, 41.06828], [4.533931, 4.162105, 25.160187], [4.547908, 4.164708, 33.427411], [4.554276, 4.15992, 41.671489], [4.671188, 4.053979, 0.465882], [0.402117, -0.062315, 26.859326], [0.411661, 0.078308, 35.140646], [0.408107, 0.093299, 43.382134], [2.549286, 2.951475, 26.875107], [2.505212, 2.960869, 35.148851], [2.515367, 2.928773, 43.390562], [1.319439, 1.595795, 29.286215], [1.294321, 1.625592, 37.543863], [1.307458, 1.613811, 45.808657], [4.1332, 1.226687, 28.700528], [4.140254, 1.246402, 36.934498], [4.145584, 1.23858, 45.231793], [1.65732, 4.535695, 29.207115], [1.673458, 4.561229, 37.466126], [1.686949, 4.565131, 45.660308], [4.519682, 4.180413, 28.600829], [4.51939, 4.182039, 36.856761], [4.523148, 4.181061, 45.073316], [5.404966, 5.499856, 22.761352], [5.409501, 5.679175, 31.004525], [5.40205, 5.729323, 39.259978], [5.442888, 5.637452, 47.507271], [3.315834, 2.86188, 31.00046], [3.308498, 2.846762, 39.251773], [3.288431, 2.950899, 47.496044], [5.807377, 0.054114, 24.788247], [5.810683, -0.000489, 33.079022], [5.812705, -0.000474, 41.31988], [2.891555, 2.907356, 24.786886], [2.906182, 2.904011, 33.079022], [2.910393, 2.900935, 41.321932], [2.953087, 2.898728, 0.001943], [5.814499, 0.039186, 28.940991], [5.811356, -0.000685, 37.200312], [5.822824, -0.016331, 45.439085], [2.903994, 2.89815, 28.93932], [2.906856, 2.903815, 37.200312], [2.912234, 2.904687, 45.443675], [2.946284, 5.662005, 26.887682], [2.934444, 5.660806, 35.144809], [2.938662, 5.664714, 43.395073], [5.758883, 3.043882, 26.860493], [5.768318, 2.817281, 35.147137], [5.77743, 2.817649, 43.387556], [2.892674, 0.14637, 22.783441], [2.87626, 0.14199, 30.999509], [2.879267, 0.146824, 39.255815], [2.892686, 0.129403, 47.478501], [0.032608, 3.049922, 30.999141], [0.045394, 2.99035, 39.253487], [0.05537, 2.947406, 47.542978]]}}, "run_times": ["r²SCAN relaxation of a strained layer in the DFT code, 4 runs (20 atoms): 30 to 168 s each on 16 vCPUs (AMD EPYC, Intel Xeon).", "r²SCAN bands and permittivity of a strained layer in the DFT code, 2 runs (20 atoms): 129 to 186 s each on 16 vCPUs (Intel Xeon).", "r²SCAN, HSE06, dielectric-dependent hybrid and spin–orbit levels of a strained layer in the DFT code, 2 runs (20 atoms): 153 to 531 s each on 16 vCPUs (AMD EPYC, Intel Xeon).", "r²SCAN relaxation of the superlattice (120 atoms): 424 s on 16 vCPUs (Intel Xeon)."]}